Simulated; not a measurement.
{"property": "core-level binding energies and their shifts (XPS)", "surface": "bare C54-TiSi₂(001)", "species": "SiH2I2 (diiodosilane), adsorbed whole. 2 of its I are each bonded to 1 Ti of the surface.", "structure_from": "r²SCAN+rVV10 in our DFT code relaxed it, after a search with a learned potential. It's the lowest structure found in which the adsorbate stays whole, but the search also met a lower product of a reaction. In that functional it lies at -1.37 eV from the clean slab and the free adsorbate.", "series": ["Core levels after adsorption of the disubstituted silanes, SiH2X2, on bare C54-TiSi₂(001), changing the group X", "Core levels after adsorption of SiH2I2 on bare silicides and aluminides, changing the compound"], "slab": "The slab was cut from the bulk crystal, with 4 atomic layers. The lowest 2 are held at the bulk's places. Here its cell has 32 Ti, 65 Si, 2 H and 2 I in all, on 1.57 nm², which makes 0.64 of the added species per nm². This four-layer slab takes a slight (2×1) distortion, which is calculated and not a measured one. The clean face is metastable, as a rearranged form of a slab of 96 atoms lies about 1.1 eV lower in r²SCAN+rVV10.", "definition": "A binding energy is the energy that takes one electron out of that atom's core shell, with the other electrons relaxed and the nuclei held, as in the main line of an X-ray photoelectron spectrum (XPS). It counts from the Fermi level. For a shift from a gas, the clean face's work function is added. A shift is this line less the other, so that a positive one is a higher binding energy. Its initial-state part is the change in the depth of the shell's Kohn–Sham level without a hole, and its final-state part is the rest, which is negative where the hole is better screened. Satellites, multiplets and vibrations are left out.", "method": "Plane-wave PAW DFT in VASP 6.6.1, in r²SCAN, RPBE and PBEsol, all on that one structure, with a cutoff of 450 eV, real-space projectors, Gaussian smearing of 0.15 eV, a Γ-centred 3×3 mesh, and the Coulomb kernel cut off across the vacuum. The PAW files are Ti_sv, Si_GW, H and I. Each energy is the difference of two self-consistent total energies, with and without the hole (ΔSCF). The hole is spherical and has no spin, and the rest of the core is frozen. The runs have no spin. The electron goes to the Fermi level. Our own classical correction, for a charge and its mirror image with the calculated dipole, takes out the repulsion of the hole's periodic images. Charges are Bader's, from critic2, and count the hole's own. They're only a rough guide to a shift, since a hole makes its atom's basin swell, and the border between two atoms of one element moves easily. So a species' gain of Bader electrons overstates what the hole draws from the slab, most of all where its atom is bonded to the surface. A bond here is a distance within about 0.4 Å of the sum of two covalent radii.", "scale": "The calculation gives only differences, so each functional is made to match one measured line of each element, which no shift depends on: Si 2p3/2 at 107.1 eV in SiH4 gas (our estimate from the 107.3 eV that Ozaki et al., 2016 give for Si 2p, which we take for the doublet's centre); I 3d5/2 at 627.56 eV in HI gas (as given by Beach, 1985); Ti 2p3/2 at 453.8 eV from the Fermi level in titanium (as given by the X-Ray Data Booklet).", "known_errors": "Our lab check was on faces of metals, clean and with atoms or small molecules. r²SCAN missed 19 measured shifts of the substrate's own top atoms by 0.07 eV on average, or 20% of their mean size (RPBE by 0.06 eV and PBEsol by 0.06 eV), and by 0.1 at most, and had the right sign in 15 of the 15 of 0.2 eV or more. It missed 34 binding energies by 0.20 eV on average, or 0.05% (RPBE by 0.26 eV and PBEsol by 0.27 eV), and by 0.7 at most. In a change of those from one species or surface to another it missed by 0.29 eV, or 23% of the changes' mean size. That met our own marks. It had no case like this one, with such a species on this sort of substrate, so these values' errors may be larger. The scale of Ti is set in a metallic crystal, and carries over to other materials less well. On such scales r²SCAN's binding energies of gases were off from measurements by -0.1 to +0.1 eV for Sn, -1.2 to -0.3 eV for Ti, -1.1 to -0.3 eV for Cr, +0.3 to +0.4 eV for Fe and +0.2 to +0.9 eV for Co (at most 0.3%), and no other element was tested. A distance between such a line and another element's has that error too, and shifts between like compounds should be surer. On the molecules by which we chose the PAW files, r²SCAN's shifts differed on average from those of all-electron PySCF, whose whole core relaxes, by 0.18 eV for Si (7%; 6 molecules; 0.11 eV in the final-state part alone), 0.05 eV for I (1%; 3 molecules; 0.32 eV in the final-state part alone) and 0.09 eV for Ti (3%; 3 molecules; 0.10 eV in the final-state part alone). In tests on Al, Cu or Ru, a line moved by 0.02 eV on average and 0.07 at most with the holes twice as far apart, at the same coverage (6 holes, in PBEsol); by 0.01 eV on average and 0.02 at most with a finer k-mesh (6 holes, in PBEsol); by 0.04 eV on average and 0.14 at most with a cutoff of 600 eV and exact projectors (6 holes, in r²SCAN). At the top of a tall species the holes' distance moved one by 0.11 eV. No thicker slab of a metal was tested. No shift of a surface species from a free molecule was checked against measurements, and such a one also has the error of the face's vacuum level. The lines are for this coverage, and include the field of the species in the other cells. In three PBEsol tests outside metals, a quarter of the coverage moved a line by 0.14 to 0.37 eV, or 14 to 27% of the species' change to the vacuum level. A line also depends on its structure: bonds 0.02 Å shorter moved one molecule's Hf 4f by 0.22 eV.", "substrate": {"about": "Its own lines are of a hole in a supercell of 108 atoms of the bulk crystal, at the slab's calculated lattice. The scales' crystals have lattices of their own, so even a pure metal's line can differ a little from the one that sets its scale.", "binding_energy_eV": {"Ti 2p3/2": {"r²SCAN": 453.35, "RPBE": 453.39, "PBEsol": 453.36}, "Si 2p3/2": {"r²SCAN": 98.97, "RPBE": 99.08, "PBEsol": 99.16}}, "clean_face's_work_function_eV": {"r²SCAN": 3.76, "RPBE": 3.66, "PBEsol": 3.84}, "work_function_with_the_species_in_r²SCAN_eV": 3.4}, "lines": [{"line": "Si 2p3/2", "atom": "Si1", "which_is": "Si in SiH2I2, bonded to 2 H and 2 I", "atoms_like_it_with_itself": 1, "bond_lengths_ang": {"H": [1.48, 1.48], "I": [2.5, 2.5]}, "height_over_the_clean_face's_outermost_heavy_atom_ang": 3.6, "binding_energy_eV": {"r²SCAN": 101.13, "RPBE": 101.02, "PBEsol": 101.07}, "shifts": [{"from": "the substrate's own line", "eV": {"r²SCAN": 2.15, "RPBE": 1.94, "PBEsol": 1.91}, "initial-state_part_in_r²SCAN_eV": 2.46, "final-state_part_in_r²SCAN_eV": -0.31}, {"from": "free SiH2I2's Si bonded to 2 H and 2 I", "eV": {"r²SCAN": -3.14, "RPBE": -3.17, "PBEsol": -3.05}, "initial-state_part_in_r²SCAN_eV": 0.27, "final-state_part_in_r²SCAN_eV": -3.41}], "in_r²SCAN": {"bader_charge_without_and_with_the_hole_e": [2.13, 0.82], "species'_gain_of_bader_electrons_with_the_hole": 1.14, "correction_for_the_hole's_images_already_included_eV": 0.0}}, {"line": "I 3d5/2", "atom": "I2", "which_is": "I in SiH2I2, bonded to Si, and to Ti of the surface", "atoms_like_it_with_itself": 2, "bond_lengths_ang": {"Si": [2.5], "surface Ti": [2.91]}, "height_over_the_clean_face's_outermost_heavy_atom_ang": 2.9, "binding_energy_eV": {"r²SCAN": 620.85, "RPBE": 620.78, "PBEsol": 620.78}, "shifts": [{"from": "free SiH2I2's I bonded to Si", "eV": {"r²SCAN": -2.02, "RPBE": -2.15, "PBEsol": -2.02}, "initial-state_part_in_r²SCAN_eV": 0.82, "final-state_part_in_r²SCAN_eV": -2.84}], "in_r²SCAN": {"bader_charge_without_and_with_the_hole_e": [-0.52, -0.06], "species'_gain_of_bader_electrons_with_the_hole": 0.87, "correction_for_the_hole's_images_already_included_eV": 0.0}}, {"line": "Ti 2p3/2", "atom": "Ti3", "which_is": "surface Ti bonded to 8 Si, and to I of the species", "atoms_like_it_with_itself": 2, "bond_lengths_ang": {"Si": "2.55 to 2.88", "species I": [2.91]}, "height_over_the_clean_face's_outermost_heavy_atom_ang": 0.0, "binding_energy_eV": {"r²SCAN": 453.84, "RPBE": 453.84, "PBEsol": 453.82}, "shifts": [{"from": "the substrate's own line", "eV": {"r²SCAN": 0.48, "RPBE": 0.45, "PBEsol": 0.46}, "initial-state_part_in_r²SCAN_eV": 0.84, "final-state_part_in_r²SCAN_eV": -0.36}], "in_r²SCAN": {"bader_charge_without_and_with_the_hole_e": [1.23, 0.83], "correction_for_the_hole's_images_already_included_eV": 0.0}}], "agreement_of_the_functionals": {"shifts_whose_sign_they_agree_on": 4, "shifts_whose_sign_they_disagree_on": 0, "their_mean_span": "0.13 eV, or 7% of the shifts' mean size"}, "clean_face's_top_atoms'_binding_energies_in_r²SCAN_eV": ["Si bonded to 2 Si and 4 Ti, 0.1 Å deep: 99.04", "Ti bonded to 8 Si, 0.1 Å deep: 453.74", "Ti bonded to 10 Si, 2.2 Å deep: 453.35", "Ti bonded to 10 Si, 2.1 Å deep: 453.68", "Si bonded to 2 Si and 5 Ti, 2.2 Å deep: 99.11"], "structure": {"about": "In Å, with z along the outward normal. The atoms with lines are numbered, and the rest of the species and the slab's nearest atoms follow.", "cell_ang": [[12.547, 0.0, 0.0], [-1.763, 12.492, 0.0], [0.0, 0.0, 22.0]], "atoms": ["Si1 0.00 0.00 0.00", "I2 2.39 -0.29 -0.67", "Ti3 2.54 -0.21 -3.57", "H -0.03 0.06 1.48", "H -0.48 1.25 -0.63", "I -1.57 -1.82 -0.67", "Si 2.14 1.10 -5.72", "Si 3.08 -1.52 -5.76", "Si 3.43 -2.67 -3.65", "Si 4.44 1.73 -3.58", "Si -0.13 0.51 -3.68", "Si 5.31 -0.67 -3.57", "Si 1.69 2.49 -3.55", "Si 0.90 -2.58 -3.67", "Ti -1.77 -1.83 -3.58", "Ti 0.39 -1.04 -5.69", "Ti 4.87 0.52 -5.78", "Ti -1.03 2.92 -3.64"]}, "run_times": ["the ground state of a slab in VASP, in PBEsol and then RPBE and then r²SCAN (101 atoms): 2,343 s on 16 vCPUs (AMD EPYC).", "a core hole of a slab in VASP, in PBEsol and then RPBE and then r²SCAN, 3 runs (101 atoms): 3,198 to 5,080 s each on 16 vCPUs (AMD EPYC, Intel Xeon)."]}